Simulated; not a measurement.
{"formula": "Ag6ZnF12", "space_group": "R-3", "property": "Bader charges", "method": {"name": "r²SCAN, with Bader's analysis of the density", "program": "our DFT code", "known_error": "In our tests on over 100 crystals, our DFT code's and VASP's mean charges of an element differed by 0.01 e in the median, and by about 0.3 e at most, in perchlorates, where our DFT code's match a calculation with all the electrons."}, "notes": ["Sites are numbered by element in the order of the structure's list, and are given only where an element's atoms differ by 0.05 e or more.", "A Bader charge is not an oxidation state: in a salt it's usually smaller, and in an alloy it also counts how the atoms share the space.", "Our own script averages the atoms' charges, and gives any maximum of the density on a bond between two like atoms of a non-metal or metalloid to those atoms.", "Electrons between the atoms, as in an electride, count as an atom's unless the density has a maximum there.", "The remaining notes are on the crystal's structure and ground state.", "Without a U, r²SCAN can turn an insulating oxide or halide with moments into a metal.", "r²SCAN can give a metal moments that are too large, or that the real one lacks, and can choose the wrong order."], "structure": {"cell": {"a": 10.129, "c": 9.11}, "sites": [["Ag", "18f", 0.0535, 0.2564, 0.6562], ["Zn", "3a", 0, 0, 0], ["F", "18f", 0.0196, 0.2379, 0.4088], ["F", "18f", 0.0432, 0.1853, 0.8817]], "relaxed_in": "r²SCAN", "starting_structure": "a calculated one from the Alexandria database"}, "values": {"mean_charges_e": {"Ag": 1.13, "Zn": 1.55, "F": -0.69}, "charges_of_unlike_sites_e": {"F1": -0.66, "F2": -0.72}, "mean_basin_volumes_Å3": {"Ag": 16.9, "Zn": 8.4, "F": 13.3}}, "ground_state": {"method": "r²SCAN", "program": "our DFT code", "energy_above_hull_meV_per_atom": 18, "magnetic_order": "ferromagnetic"}, "run_times": {"this_property": ["Our DFT code, r²SCAN single point with Bader charges (19 atoms, 432 k-points, spin-polarised): 58 s on 16 vCPUs (AMD EPYC)."]}}